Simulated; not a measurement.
{"formula": "V7Au", "space_group": "I4/mmm", "property": "relaxed structure and formation energy", "method": {"name": "r²SCAN", "program": "our DFT code", "known_error": "On magnetic metals in our tests, it missed measured formation enthalpies by 0.08 eV per atom and volumes by 2% on average. Its competing phases and elements may have used one too. Put on one zero, their energies agreed within 0.13 meV per atom in nine of ten, but about one magnetic run in fifty ended in another state."}, "notes": ["A learned potential took the relaxation's first steps, and DFT finished it. No distortion of lower symmetry was looked for, except any that an order of spins or orbitals brings, so the crystal may be unstable against one.", "The values with spin–orbit coupling rest on a further run, with no atom moved and the spins started along c. All the others leave it out. In our tests on six compounds, our DFT code and VASP differed by 0.01 eV per atom on average in the coupling's effect on the formation energy.", "The hull is built from a list of measured and predicted phases of these elements, in the same method. Most of those were relaxed by a learned potential and then loosely by DFT, which in a few left the potential's cell as it was.", "In our tests the cohesive energies of 22 transition metals missed by 0.4 eV per atom on average, and a compound carries its elements' errors in proportion.", "The states at the Fermi level are averaged over about 0.1 eV.", "A label such as V1 counts that element's sites, in the structure's order.", "The formation energy is relative to bcc V and fcc Au."], "caution": "Some of these results are doubtful; see the notes after them.", "structure": {"cell": {"a": 4.24, "c": 12.141}, "sites": [["V", "2a", 0, 0, 0], ["V", "4e", 0, 0, 0.2449], ["V", "8g", 0, 0.5, 0.1325], ["Au", "2b", 0, 0, 0.5]], "relaxed_in": "r²SCAN", "before_relaxation": {"source": "a calculated one from the Alexandria database", "space_group": "I4/mmm", "cell": {"a": 4.266, "c": 12.245}, "sites": [["V", "2a", 0, 0, 0], ["V", "4e", 0, 0, 0.2449], ["V", "8g", 0, 0.5, 0.1329], ["Au", "2b", 0, 0, 0.5]]}}, "values": {"formation_energy_eV_per_atom": -0.051, "energy_above_hull_meV_per_atom": 21, "cohesive_energy_eV_per_atom": 4.57, "band_gap_eV": 0.0, "states_at_fermi_level_per_eV_per_atom": 0.68, "unenhanced_sommerfeld_coefficient_mJ_per_K2_per_mol_of_atoms": 1.61, "density_g_per_cm3": 8.42, "volume_Å3_per_atom": 13.64, "magnetic_order": "antiferromagnetic", "kind_of_order_is_decided_in_this_method": false, "net_moment_μB_per_formula_unit": 0.0, "formation_energy_with_spin_orbit_eV_per_atom": -0.07, "band_gap_with_spin_orbit_eV": 0.0, "states_at_fermi_level_with_spin_orbit_per_eV_per_atom": 0.69, "dimensions_of_bonding": 3, "is_polar": false, "nearest_neighbours_Å": {"V–V": 2.52, "V–Au": 2.66}, "neighbours": {"V1": "10 V (8 at 2.66 and 2 at 2.97 Å) and 4 Au at 3.00 Å", "V2": "13 V (8 at 2.52 to 2.59 and 5 at 2.97 to 3.00 Å) and 1 Au at 3.10 Å", "V3": "12 V at 2.52 to 3.22 Å and 2 Au at 2.66 Å", "Au": "14 V (8 at 2.66, 4 at 3.00 and 2 at 3.10 Å)"}, "lowest_mixture_of_other_formulas": [{"formula": "V8Au", "space_group": "I4/mmm", "share_of_atoms": 0.9, "formation_energy_eV_per_atom": -0.066, "structure_is_by_analogy": true}, {"formula": "V3Au", "space_group": "Pm-3n", "share_of_atoms": 0.1, "formation_energy_eV_per_atom": -0.121, "structure_is_from": "the Materials Project"}], "energy_above_that_mixture_meV_per_atom": 21}, "notes_on_the_results": {"notes": ["Another structure of this formula, one built by analogy with a form of V₆AuGa, in space group Pm-3, lies 20 meV per atom below the crystal. That structure has a formation energy of −0.071 eV per atom and 13.8 Å³ per atom, and is listed with 8 atoms in its primitive cell. On its own mesh of k-points, that structure's gap is zero in r²SCAN.", "The relaxed crystal is itself among the listed phases, one from Alexandria.", "The magnetic order is undecided, since the lowest states are too close to rank with confidence. DFT often gives a metal weak moments that the real one lacks, so this one's may not be real."]}, "run_times": {"relaxation_and_ground_state": ["The learned potential PET-OMat, first guess at the structure, which DFT may not use (8 atoms): 12 s on 4 vCPUs (AMD EPYC).", "Our DFT code, r²SCAN single point, 11 runs (8 atoms): from 6 s (288 k-points, light settings) to 43 s (800 k-points, spin-polarised) on 4 vCPUs (AMD EPYC), summing to 3.1 min.", "Our DFT code, r²SCAN relaxation, 3 runs (8 atoms): from 11 s (800 k-points, 4 steps) to 18 s (400 k-points, spin-polarised, 7 steps) on 16 vCPUs (AMD EPYC), summing to 45 s.", "Our DFT code, r²SCAN single point (8 atoms, 288 k-points, spin-polarised, light settings): 5.3 min on 4 vCPUs (AMD EPYC).", "Our DFT code, r²SCAN single point with band energies (8 atoms, 800 k-points, bands at 184 k-points, spin-polarised): 18 s on 16 vCPUs (AMD EPYC).", "Our DFT code, r²SCAN single point with density of states (8 atoms, 243 k-points, 1,944-point k-mesh for the density of states, spin-polarised): 15 s on 16 vCPUs (AMD EPYC).", "Our DFT code, r²SCAN+SOC single point with density of states (8 atoms, 243 k-points, 1,944-point k-mesh for the density of states): 1.9 min on 16 vCPUs (AMD EPYC).", "Together these used 86 vCPU-minutes."]}}